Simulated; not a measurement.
{"formula": "Ga2TeSe2", "space_group": "Cc", "property": "Bader charges", "method": {"name": "r²SCAN+rVV10, with Bader's analysis of the density", "program": "our DFT code", "known_error": "In our tests on over 100 crystals, our DFT code's and VASP's mean charges of an element differed by 0.01 e in the median, and by about 0.3 e at most, in perchlorates, where our DFT code's match a calculation with all the electrons."}, "notes": ["A Bader charge is not an oxidation state: in a salt it's usually smaller, and in an alloy it also counts how the atoms share the space.", "Our own script averages the atoms' charges, and gives any maximum of the density on a bond between two like atoms of a non-metal or metalloid to those atoms.", "The values leave out spin–orbit coupling.", "The remaining notes are on the crystal's structure and ground state.", "Without spin–orbit coupling, a narrow gap in r²SCAN+rVV10 of a compound of Sb, Te, Hg or Tl can be too wide as well as too narrow."], "caution": "The crystal's structure or ground state is in some doubt; see the notes after the results.", "values": {"mean_charges_e": {"Ga": 0.94, "Te": -0.42, "Se": -0.73}, "mean_basin_volumes_Å3": {"Ga": 15.7, "Te": 39.1, "Se": 31.3}}, "structure": {"cell": {"a": 11.94, "b": 6.953, "c": 7.404, "beta": 119.95}, "sites": [["Ga", "4a", 0, 0.0702, 0], ["Ga", "4a", 0.1651, 0.4156, 0.4863], ["Te", "4a", 0.22, 0.0908, 0.6638], ["Se", "4a", 0.0307, 0.415, 0.1045], ["Se", "4a", 0.3675, 0.4009, 0.1174]], "relaxed_in": "r²SCAN+rVV10", "starting_structure": "a calculated one from the Open Quantum Materials Database"}, "ground_state": {"method": "r²SCAN+rVV10", "program": "our DFT code", "energy_above_hull_meV_per_atom": 40, "magnetic_order": "none"}, "notes_on_the_results": {"notes": ["The remaining notes are on the crystal's structure and ground state.", "The crystal lies 40 meV per atom above another structure of this formula, one from the Materials Project in space group I4_1md."]}, "run_times": {"this_property": ["Our DFT code, r²SCAN+rVV10 single point with Bader charges (10 atoms, 144 k-points): 13 s on 16 vCPUs (AMD EPYC)."]}}